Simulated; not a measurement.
{"formula": "RhTaO4", "space_group": "I4_1md", "property": "shifts of the vibrations at Γ with pressure", "method": {"name": "harmonic modes at Γ, from force constants by perturbation theory in r²SCAN, in cells with 2% less and more volume, with the shape and atoms relaxed", "program": "The DFT code, with our own scripts for the modes and their slopes", "known_error": "In our tests on 14 insulators without moments, half of 62 measured slopes, all under 10 cm⁻¹ per GPa, were met within 0.4, and nine in ten within 1.1."}, "notes": ["A Grüneisen parameter is −d ln ν/d ln V, and a slope is that times the frequency over the bulk modulus, both at zero pressure and 0 K.", "In our tests, two codes' Grüneisen parameters differed by up to 0.15 for lines above 170 cm⁻¹, and mostly by up to 0.4 for those from 90 to 150, and none under 90 was compared. For a line near 90 cm⁻¹ that pressure softens fast, they were −5.9 and −4.4.", "Polar modes are taken at their transverse frequencies.", "The values leave out spin–orbit coupling.", "The remaining notes are on the crystal's structure and ground state.", "In our tests on compounds of Rh, Ir, Pd, Pt or Au with oxygen or a halogen, the gap in r²SCAN was typically 30 to 50% narrower than HSE06's, which may itself be too wide."], "caution": "The crystal's structure or ground state is in some doubt; see the notes after the results.", "values": {"highest_mode_slope_cm-1_per_GPa": 4.4, "highest_mode_gruneisen_parameter": 1.31, "least_gruneisen_parameter_of_modes_from_50_cm-1": -8.1, "modes": [{"frequency_cm-1": 118, "symmetry": "E", "allowed_in": "Raman and infrared", "gruneisen_parameter": 0.2, "slope_cm-1_per_GPa": 0.1, "kinetic_energy_and_motion": "Ta 44%, Rh 37%, O 20%"}, {"frequency_cm-1": 123, "symmetry": "B2", "allowed_in": "Raman", "gruneisen_parameter": -8.1, "slope_cm-1_per_GPa": -4.0, "kinetic_energy_and_motion": "O 100%"}, {"frequency_cm-1": 144, "symmetry": "B1", "allowed_in": "Raman", "gruneisen_parameter": 0.7, "slope_cm-1_per_GPa": 0.4, "kinetic_energy_and_motion": "Ta 89%"}, {"frequency_cm-1": 169, "symmetry": "E", "allowed_in": "Raman and infrared", "gruneisen_parameter": 1.8, "slope_cm-1_per_GPa": 1.2, "kinetic_energy_and_motion": "Ta 68%, Rh 17%, O 16%"}, {"frequency_cm-1": 226, "symmetry": "A1", "allowed_in": "Raman and infrared", "gruneisen_parameter": 1.09, "slope_cm-1_per_GPa": 1.0, "kinetic_energy_and_motion": "Ta 44%, Rh 41%, O 15%"}, {"frequency_cm-1": 233, "symmetry": "B1", "allowed_in": "Raman", "gruneisen_parameter": 0.7, "slope_cm-1_per_GPa": 0.7, "kinetic_energy_and_motion": "Rh 80%"}, {"frequency_cm-1": 250, "symmetry": "E", "allowed_in": "Raman and infrared", "gruneisen_parameter": -0.48, "slope_cm-1_per_GPa": -0.5, "kinetic_energy_and_motion": "O 80%, Ta 18%"}, {"frequency_cm-1": 283, "symmetry": "E", "allowed_in": "Raman and infrared", "gruneisen_parameter": 1.98, "slope_cm-1_per_GPa": 2.2, "kinetic_energy_and_motion": "Rh 80%"}, {"frequency_cm-1": 290, "symmetry": "B2", "allowed_in": "Raman", "gruneisen_parameter": -0.54, "slope_cm-1_per_GPa": -0.6, "kinetic_energy_and_motion": "O 100%"}, {"frequency_cm-1": 295, "symmetry": "A2", "allowed_in": "neither Raman nor infrared", "gruneisen_parameter": -0.4, "slope_cm-1_per_GPa": -0.5, "kinetic_energy_and_motion": "O 100%"}, {"frequency_cm-1": 344, "symmetry": "E", "allowed_in": "Raman and infrared", "gruneisen_parameter": 0.4, "slope_cm-1_per_GPa": 0.6, "kinetic_energy_and_motion": "O 79%, Rh 19%"}, {"frequency_cm-1": 391, "symmetry": "A2", "allowed_in": "neither Raman nor infrared", "gruneisen_parameter": 0.16, "slope_cm-1_per_GPa": 0.2, "kinetic_energy_and_motion": "O 100%"}, {"frequency_cm-1": 456, "symmetry": "A1", "allowed_in": "Raman and infrared", "gruneisen_parameter": 1.52, "slope_cm-1_per_GPa": 2.8, "kinetic_energy_and_motion": "O 84%; stretches Ta–O"}, {"frequency_cm-1": 475, "symmetry": "E", "allowed_in": "Raman and infrared", "gruneisen_parameter": 1.74, "slope_cm-1_per_GPa": 3.3, "kinetic_energy_and_motion": "O 94%; stretches Rh–O"}, {"frequency_cm-1": 478, "symmetry": "B1", "allowed_in": "Raman", "gruneisen_parameter": 2.23, "slope_cm-1_per_GPa": 4.3, "kinetic_energy_and_motion": "O 90%; stretches Rh–O"}, {"frequency_cm-1": 515, "symmetry": "E", "allowed_in": "Raman and infrared", "gruneisen_parameter": 1.26, "slope_cm-1_per_GPa": 2.6, "kinetic_energy_and_motion": "O 99%; stretches Ta–O"}, {"frequency_cm-1": 537, "symmetry": "A1", "allowed_in": "Raman and infrared", "gruneisen_parameter": 1.95, "slope_cm-1_per_GPa": 4.2, "kinetic_energy_and_motion": "O 84%, Rh 15%; stretches Rh–O"}, {"frequency_cm-1": 557, "symmetry": "E", "allowed_in": "Raman and infrared", "gruneisen_parameter": 2.4, "slope_cm-1_per_GPa": 5.3, "kinetic_energy_and_motion": "O 96%; stretches Ta–O and Rh–O"}, {"frequency_cm-1": 572, "symmetry": "B1", "allowed_in": "Raman", "gruneisen_parameter": 1.52, "slope_cm-1_per_GPa": 3.5, "kinetic_energy_and_motion": "O 99%; stretches Rh–O"}, {"frequency_cm-1": 639, "symmetry": "A1", "allowed_in": "Raman and infrared", "gruneisen_parameter": 2.07, "slope_cm-1_per_GPa": 5.3, "kinetic_energy_and_motion": "O 100%; stretches Rh–O and Ta–O"}, {"frequency_cm-1": 702, "symmetry": "E", "allowed_in": "Raman and infrared", "gruneisen_parameter": 2.02, "slope_cm-1_per_GPa": 5.7, "kinetic_energy_and_motion": "O 94%; stretches Rh–O and Ta–O"}, {"frequency_cm-1": 711, "symmetry": "B1", "allowed_in": "Raman", "gruneisen_parameter": 1.85, "slope_cm-1_per_GPa": 5.3, "kinetic_energy_and_motion": "O 96%; stretches Ta–O"}, {"frequency_cm-1": 808, "symmetry": "A1", "allowed_in": "Raman and infrared", "gruneisen_parameter": 1.47, "slope_cm-1_per_GPa": 4.8, "kinetic_energy_and_motion": "O 98%; stretches Ta–O and Rh–O"}, {"frequency_cm-1": 837, "symmetry": "B1", "allowed_in": "Raman", "gruneisen_parameter": 1.31, "slope_cm-1_per_GPa": 4.4, "kinetic_energy_and_motion": "O 100%; stretches Ta–O"}], "bulk_modulus_GPa": 250, "percent_change_of_axes_for_1_percent_of_volume": {"a": 0.35, "c": 0.3}}, "structure": {"cell": {"a": 6.681, "c": 6.031}, "sites": [["Rh", "4a", 0, 0, 0], ["Ta", "4a", 0, 0, 0.4871], ["O", "8b", 0, 0.1972, 0.7416], ["O", "8b", 0, 0.2016, 0.2599]], "relaxed_in": "r²SCAN", "starting_structure": "a calculated one from the Materials Project"}, "ground_state": {"method": "r²SCAN", "program": "dft", "energy_above_hull_meV_per_atom": 12, "magnetic_order": "none"}, "notes_on_the_results": {"notes": ["A separate calculation of its harmonic spectrum, by frozen waves, found no imaginary mode at its own wavevectors.", "The remaining notes are on the crystal's structure and ground state.", "The crystal lies 12 meV per atom above another structure of this formula, one from our own calculations in space group P-42_1m."]}, "run_times": {"this_property": ["r²SCAN relaxation in a fixed cell, 5 runs (12 atoms, 256 k-points): from 7 s (1 step) to 12 s (5 steps) on 16 vCPUs (AMD EPYC), summing to 46 s.", "r²SCAN DFPT Γ-point phonons with their ground state, 3 runs (12 atoms, 192 k-points): 42 to 44 s each on 16 vCPUs (Intel Xeon), summing to 2.1 min.", "Together these used 47 vCPU-minutes."]}}